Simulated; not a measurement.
{"material": "amorphous Si₆₉La₂₅Zr₆ oxide", "nominal_atomic_percent": {"La": 8.7, "O": 65.22, "Si": 24.0, "Zr": 2.09}, "how_its_cells_were_made": "The learned potential PET-MAD-S 1.6 cooled 6 melts of about 100 atoms (starting temperature 4100 to 4500 K) at 89 to 99 K/ps, with its pressure corrected to DFT's, to 45% of their starting temperature, and then to 300 K in a few ps. VASP, in r²SCAN+rVV10 without spin, then relaxed each glass's atoms and volume at 0 K. Springs kept the hot anions from pairing. So fast a quench leaves more disorder than a real glass has, and the composition may really crystallise or unmix.", "cell": "Number 6 of 6. One cell's values scatter about the glass's.", "atoms_in_the_cell": {"La": 8, "O": 64, "Si": 24, "Zr": 2}, "structure": {"method": "A learned potential's quench, last relaxed in r²SCAN+rVV10 by our DFT code.", "cubic_cell_side_angstrom": 11.27, "positions_angstrom": {"La": [[5.65, 0.3, 0.71], [10.15, 8.4, 9.86], [3.69, 5.41, 1.86], [4.07, 4.13, 9.74], [7.59, 0.82, 4.45], [6.74, 4.66, 4.54], [5.06, 7.75, 7.6], [2.39, 9.94, 9.8]], "O": [[9.71, 5.35, 2.63], [11.06, 0.7, 1.77], [2.26, 1.57, 2.09], [2.77, 6.15, 11.12], [2.79, 8.0, 2.33], [10.96, 3.35, 3.88], [9.16, 7.91, 4.67], [3.23, 0.94, 10.93], [7.19, 3.86, 9.34], [1.84, 10.29, 1.76], [0.57, 8.66, 8.26], [8.03, 10.12, 5.6], [8.41, 3.16, 3.54], [10.15, 3.15, 1.34], [5.54, 5.73, 8.51], [3.79, 0.49, 4.82], [3.45, 2.29, 6.65], [9.55, 6.45, 0.09], [9.71, 1.3, 10.79], [0.89, 2.17, 11.17], [0.96, 8.29, 11.02], [7.96, 2.1, 7.69], [3.32, 6.57, 6.5], [0.05, 10.66, 9.93], [5.56, 2.61, 4.85], [7.07, 7.66, 6.37], [5.75, 2.6, 0.23], [6.82, 0.34, 2.58], [9.85, 3.25, 6.37], [0.54, 6.17, 1.22], [6.84, 9.89, 10.67], [10.27, 1.07, 5.11], [2.72, 9.09, 4.73], [0.53, 7.21, 6.3], [6.84, 0.96, 9.63], [8.9, 10.59, 9.18], [2.99, 7.7, 8.8], [4.74, 5.94, 4.31], [9.8, 7.92, 2.09], [1.03, 2.61, 6.03], [5.23, 2.65, 8.43], [7.29, 4.73, 6.77], [2.86, 4.28, 5.2], [2.2, 6.43, 4.12], [6.57, 10.08, 7.99], [5.66, 0.81, 6.56], [4.27, 10.06, 2.94], [7.8, 4.26, 0.66], [0.53, 6.2, 9.66], [3.95, 9.53, 0.36], [5.75, 4.25, 2.41], [0.05, 9.96, 5.97], [5.32, 5.17, 0.14], [1.09, 0.12, 4.0], [9.83, 3.65, 9.02], [8.16, 6.11, 9.05], [0.43, 8.27, 3.71], [4.02, 10.3, 8.03], [9.51, 8.46, 7.17], [5.05, 9.72, 5.71], [10.02, 10.18, 3.65], [2.17, 4.43, 7.77], [10.39, 1.28, 8.19], [3.03, 3.52, 0.57]], "Si": [[6.73, 2.35, 8.75], [1.99, 7.98, 3.78], [1.25, 0.37, 2.42], [10.77, 1.82, 0.63], [10.99, 10.93, 4.73], [3.95, 10.17, 4.55], [10.11, 8.55, 3.55], [8.3, 8.58, 5.96], [2.43, 2.04, 0.51], [4.57, 1.68, 5.68], [9.74, 3.72, 2.83], [6.21, 3.99, 0.88], [3.36, 5.81, 5.09], [1.28, 6.69, 11.06], [5.28, 10.63, 7.12], [11.11, 8.58, 6.82], [2.34, 3.44, 6.49], [10.15, 0.37, 9.5], [7.26, 10.66, 9.38], [3.25, 9.47, 1.77], [7.04, 5.2, 8.25], [10.88, 2.61, 5.31], [10.24, 6.44, 1.55], [9.51, 2.63, 7.84]], "Zr": [[8.89, 4.77, 10.38], [1.67, 6.61, 7.92]]}}, "density": {"method": "The volume that VASP's r²SCAN+rVV10 gave after the learned potential's quench.", "known_error": "It was 4% from the measured density (root mean square) in 45 oxide glasses and dense films.", "g_per_cm3": 3.47}, "thermal_conductivity": {"method": "Calculated by the harmonic theory of Allen and Feldman, in r²SCAN+rVV10 without spin, by our plane-wave PAW DFT code. That relaxed the cell's atoms again at its volume, to 0.003 eV/Å, and found its force constants by perturbation theory, at 500 eV and Γ. They were interpolated to 4×4×4 wavevectors, with the long-ranged forces of the Born charges. A mode's diffusivity sums its couplings to the others by the heat flux, and we gave that sum's delta function a Gaussian's standard deviation of 1.4 meV, which is four spacings of the lower half of the modes. The modes have Bose–Einstein statistics, and the structure is frozen at every temperature. Anharmonicity, the long free paths of sound waves, any electrons' heat and a film's interfaces are left out.", "known_error": "It usually reads low, and it failed its check on films. For about 55 bulk oxide glasses at room temperature, it gave a median 0.8 of the measured value, and 0.65 to 1.1 for eight in ten. About a quarter of those were measured as diffusivities, which we multiplied by our own heat capacities. For 19 oxide and nitride films the median was 0.8 too, but that range was 0.5 to 1.6, and it predicted the changes between one laboratory's films no better than assuming none. In–Zn and In–Ga–Zn oxides read 0.45 to 0.75, and no oxide of Hf or Zr could be checked. Other temperatures are nearly unchecked, and the cold values can be much lower still, as Si₃N₄'s was at 100 K.", "at_300_k_w_per_m_k": 0.627, "along_x_y_and_z_at_300_k_w_per_m_k": [0.582, 0.648, 0.653], "by_temperature_w_per_m_k": {"100 K": 0.332, "150 K": 0.443, "200 K": 0.523, "250 K": 0.582, "300 K": 0.627, "400 K": 0.692, "500 K": 0.733, "600 K": 0.76}}, "dielectric_response": {"method": "Perturbation theory in r²SCAN+rVV10 by our DFT code, on a shifted 2×2×2 mesh, with the ions' part from the harmonic modes at Γ. One soft mode can dominate that part in a cell.", "known_error": "These weren't themselves checked against measurements. In 356 oxide cells both constants were a median 2% above those of a method in VASP, whose static constant erred by about 25% against measured oxides. That one was 1.6 to 1.8 times too high for five of nine films with much La or Zr, and only 0.4 to 0.6 of the four highest measured constants, those of Nb₂O₅, SrTa₂O₆, LaLuO₃ and a bismuth borate.", "electronic_dielectric_constant": 2.74, "static_dielectric_constant": 8.12, "mean_born_charges_e": {"La": 3.89, "O": -1.83, "Si": 3.23, "Zr": 4.22}}, "run_times": ["r²SCAN+rVV10 relaxation, perturbation theory with a field and Allen–Feldman sums in our DFT code (98 atoms): 475 s on 16 vCPUs (AMD EPYC)."]}